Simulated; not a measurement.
{"formula": "SrMo(PO4)2", "space_group": "P-1", "property": "magnetic ground state among collinear orders", "method": {"name": "r²SCAN+U (U = 2.7 eV on Mo)", "program": "dft", "known_error": "On oxides and halides with a U in our tests, it told rightly whether a magnet has a net moment or is an antiferromagnet in 158 of 184, missed measured ordered moments by 0.3 μB on average, and gave an order to 10 of 11 that really have none. Its competing phases and elements may have used any of our builds. Put on one zero, their energies agreed within 0.13 meV per atom in nine of ten, but about one magnetic run in fifty ended in another state."}, "notes": ["The moments are spins alone, and a site's is that within a sphere whose radius is about 0.4 of its atom's shortest bond. That holds only a third to three quarters of a 4d or 5d ion's spin.", "A label such as O8 counts that element's sites, in the structure's order.", "The gap in r²SCAN+U may be too narrow, but a U on Mo or W can also open a gap in a crystal that is really a metal."], "caution": "Some of these results are doubtful; see the notes after them.", "values": {"magnetic_order": "antiferromagnetic", "kind_of_order_is_decided_in_this_method": true, "net_moment_μB_per_formula_unit": 0.0, "site_moments_μB": {"Mo": [1.09, -1.09], "O8": [0.03, -0.03]}, "list_of_orders": [{"order": "spins opposed in all of the Mo–Mo pairs at 3.44 Å, all at 4.59 Å and none at 7.56 Å", "energy_meV_per_magnetic_atom": -6.0}, {"order": "the ground state's order (spins opposed in all of the Mo–Mo pairs at 3.44 Å, all at 4.59 Å and all at 7.56 Å)", "energy_meV_per_magnetic_atom": -6.0}, {"order": "spins opposed in all of the Mo–Mo pairs at 3.44 Å, none at 4.59 Å and none at 7.56 Å", "energy_meV_per_magnetic_atom": -5.1}, {"order": "spins opposed in all of the Mo–Mo pairs at 3.44 Å, none at 4.59 Å and all at 7.56 Å", "energy_meV_per_magnetic_atom": -4.8}, {"order": "parallel spins", "energy_meV_per_magnetic_atom": 0}]}, "structure": {"cell": {"a": 5.503, "b": 7.128, "c": 9.013, "alpha": 106.63, "beta": 97.98, "gamma": 100.36}, "sites": [["Sr", "2i", 0.2068, 0.2768, -0.0041], ["Mo", "2i", 0.1405, 0.8437, 0.5785], ["P", "2i", 0.1218, 0.5144, 0.7559], ["P", "2i", 0.3625, 0.0341, 0.2954], ["O", "2i", 0.086, 0.5705, 0.1716], ["O", "2i", 0.0703, 0.7215, 0.7404], ["O", "2i", 0.1074, 0.3724, 0.5866], ["O", "2i", 0.1609, 0.979, 0.3942], ["O", "2i", 0.2253, 0.0095, 0.1327], ["O", "2i", 0.3756, 0.5485, 0.859], ["O", "2i", 0.4229, 0.0863, 0.7103], ["O", "2i", 0.4736, 0.7549, 0.6018]], "relaxed_in": "r²SCAN+U (U = 2.7 eV on Mo)", "starting_structure": "a calculated one from the Alexandria database"}, "ground_state": {"method": "r²SCAN+U", "program": "dft", "energy_above_hull_meV_per_atom": 98}, "notes_on_the_results": {"notes": ["By their coarse meshes of k-points, the list's energies can be several meV off.", "Spins are opposed in all of the Mo–Mo pairs at 3.44 Å and in all at 4.59 Å. The spins form alternating (0 1 −1) layers, 3.0 to 3.3 Å apart.", "No state is clearly lower than this one, of those found from 24 collinear starts. The list's distances and energies, per Mo, are from rougher runs with fewer k-points, on one structure close to the final one. With the two compared states relaxed and with the full k-points, this state lies 4.1 meV per Mo below parallel spins. The list leaves out further states, from −1.9 up.", "The electrons with a U may settle in several states, and this is the lowest that a search found in this cell. A run that starts from free atoms' orbitals, with high parallel spins, ends instead in another insulating state. That lies 7 meV per atom above the lowest state that a search of the orbitals finds, with both on a starting guess that a learned potential had relaxed and DFT hadn't.", "A U works against bonds between atoms of Mo or W, and favours moments in their place. In our tests the U stretched the Mo–Mo pairs of four halides 0.6 to 0.7 Å beyond their measured lengths, which r²SCAN alone missed by 0.2 to 0.3. It stretched two other crystals' by 0.2, and left several as they were. In this crystal, atoms of Mo or W have moments, and their polyhedra share edges or faces. Not all such neighbours really bond. But if these do, their moments, their couplings and the gap may be false, and a form with shorter bonds may be more stable. An oxide may also seem much more stable than it is: of 36 with such moments, the U lowered the energy above the hull in 28, and by over 100 meV per atom in 11."]}}